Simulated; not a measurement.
{"fragment": "CH2CHC", "formula": "C3H3", "face": "Rh(111)", "about": "Part of a network of reactions for the thermal atomic layer deposition of Rh on itself. The slab was cut from the crystal at rev-vdW-DF2's lattice (a = 3.811 Å), and is 6.6 Å thick, with its lowest 50% of atoms held. In rev-vdW-DF2's tests of this slab with Cl, CO and an adatom, a finer k-mesh than the energies' moved an energy of adsorption by up to 0.01 eV (0.6%), a wider cell (where the site was the same) by 0.04 eV (2.1%), and more held layers by 0.06 eV (3.0%), where the percentages are of those energies' mean size. The clean slab has no moment in rev-vdW-DF2, but r²SCAN+rVV10 has a magnetic state that is 3 meV an atom lower, which isn't used.", "method": "Plane-wave PAW DFT. rev-vdW-DF2 made the structures and vibrations, from starts that learned potentials proposed, and r²SCAN+rVV10, optB88-vdW and RPBE are single points on those structures. optB88-vdW is close kin to rev-vdW-DF2, so their agreement shows little, and RPBE has no dispersion, so it binds large fragments too weakly. A star marks what is adsorbed. Each fragment is alone in its cell on a clean face, where a film that grows is crowded and rough. Energies are electronic, with no zero-point energy unless they say so. The slab is Rh64, with its lowest 32 atoms held, in a cell of 1.01 nm² by 25 Å, with a dipole correction. Its k-mesh is 2×2 shifted for structures and 3×3 shifted for energies, which are extrapolated from a Gaussian smearing of 0.2 eV. Each energy had a search for lower electronic states. rev-vdW-DF2's also tested for a magnet, and the other methods have spin only where it found one. Free molecules and solids were relaxed in rev-vdW-DF2 too, in cells and meshes of their own, and each method has one cutoff for them and the slab. Atoms count as bonded within 1.22 times the sum of their covalent radii plus 0.1 Å, and hollows of different stacking aren't told apart. Wavenumbers are with the slab held still, so by the reduced mass the stretch of a bond to one of its atoms is too low, by up to about half where that atom is much the lighter.", "search": "The learned potential PET-MAD relaxed 112 starts, which were made by docking it at random sites. It then tried 64 changes to the lowest. Another learned potential relaxed 144 more starts. DFT relaxed 5 of the proposed structures.", "known_errors": ["Against 9 binding energies of H, O and small molecules on Ru, Rh and Ir, derived from measurements, the mean absolute error was 0.33 eV (29% of the mean size) in rev-vdW-DF2, 0.49 (43%) in r²SCAN+rVV10, 0.33 (29%) in optB88-vdW and 0.29 (25%) in RPBE. In rev-vdW-DF2, all of them were too strong. RPBE's error is mostly that of NH₃ and two alkanes, which it binds too weakly or not at all. In rev-vdW-DF2, 7 differences between them of over 0.2 eV (0.61 on average) were 25% off, and 100% had the right sign. So rev-vdW-DF2 missed our pass mark (0.2 eV and 25%, with differences under 50% off and 85% right in sign). Trends between faces are barely tested. No measured case had a halogen, a precursor or a large ligand, or was on Mo or a compound.", "A random 75 early fragments were searched again, about three times as hard and from another seed. In rev-vdW-DF2 that found a state over 0.1 eV lower (3% of a mean formation energy) in 6 of them, by at most 0.8 eV. The larger ones among them had had about 50 to 65 starts on PET-MAD, where later ones have 112."], "first_starts_that_became_something_else_on_PET-MAD": {"CH2CCH*": 1}, "formation_energy_eV": {"reaction": "3 CH4(g) → CH2CHC* + 4.5 H2(g)", "rev-vdW-DF2": 2.57, "r²SCAN+rVV10": 2.78, "optB88-vdW": 2.64, "RPBE": 3.71, "range": "1.14 eV, 39% of their mean size (0.21 eV without RPBE)", "signs": "agree"}, "in_rev-vdW-DF2": {"bonded": "C to 3 Rh; C to 1 Rh (×2)", "bonds_to_the_slab_Å": {"C1–Rh(s)": [1.97, 1.98, 2.04], "C2–Rh(s)": [2.19], "C4–Rh(s)": [2.14]}, "own_bonds_Å": {"C1–C2": 1.43, "C2–H3": 1.1, "C2–C4": 1.48, "C4–H5": 1.1, "C4–H6": 1.1}, "bader_charge_e": -0.36, "bader_charges_e": {"C1": -0.35, "C2": -0.06, "H3": 0.07, "C4": -0.1, "H5": 0.03, "H6": 0.04}, "work_function_eV": {"clean": 5.43, "with_it": 5.04}, "d_band_centre_of_the_bonded_atoms_when_clean_eV": -1.77, "largest_move_of_a_slab_atom_Å": 0.18, "wavenumbers_cm-1": "143 238 325 384 458 503 556 624 770 953 959 1057 1140 1296 1378 2942 3008 3030", "poses_and_their_eV_above_it_on_the_structures_mesh": [["C to 3 Rh; C to 1 Rh (×2)", 0.0], ["C to 3 Rh; C to 1 Rh (×2)", 0.05], ["C to 3 Rh; C to 1 Rh (×2)", 0.13], ["C to 3 Rh", 0.23]], "structure_Å": "C1 0.00 0.00 1.24; C2 -1.14 -0.17 2.08; H3 -1.22 -1.03 2.76; C4 -2.12 0.94 2.18; H5 -3.02 0.68 2.75; H6 -1.69 1.90 2.51; Rh(s) 0.05 1.55 0.03; Rh(s) 1.39 -0.88 0.15; Rh(s) -1.38 -0.90 0.03; Rh(s) -2.68 1.45 0.18"}, "run_times": ["a search for a fragment's poses with the learned potential PET-MAD (70 atoms): 387 s on 16 vCPUs (AMD EPYC).", "relaxations with a learned potential, and not DFT (70 atoms): 10 s on one shared H100.", "rev-vdW-DF2 relaxation of a slab, 6 runs (64 to 70 atoms): 27 to 157 s each on 16 vCPUs (AMD EPYC).", "rev-vdW-DF2 single point on a slab, with a search for lower electronic states, 3 runs (64 to 70 atoms): 18 to 384 s each on 16 vCPUs (AMD EPYC).", "r²SCAN+rVV10 single point on a slab, with a search for lower electronic states, 2 runs (64 to 70 atoms): 101 to 209 s each on 16 vCPUs (AMD EPYC).", "optB88-vdW single point on a slab, with a search for lower electronic states, 2 runs (64 to 70 atoms): 40 to 76 s each on 16 vCPUs (AMD EPYC).", "RPBE single point on a slab, with a search for lower electronic states, 2 runs (64 to 70 atoms): 29 to 61 s each on 16 vCPUs (AMD EPYC).", "rev-vdW-DF2 force constants of an adsorbate by finite differences in the DFT code (70 atoms): 614 s on 16 vCPUs (AMD EPYC)."]}